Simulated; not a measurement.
{"formula": "Ba4PdTaO8", "space_group": "Cmmm", "property": "Bader charges", "method": {"name": "r²SCAN, with Bader's analysis of the density", "program": "our DFT code", "known_error": "In our tests on over 100 crystals, our DFT code's and VASP's mean charges of an element differed by 0.01 e in the median, and by about 0.3 e at most, in perchlorates, where our DFT code's match a calculation with all the electrons."}, "notes": ["Sites are numbered by element in the order of the structure's list, and are given only where an element's atoms differ by 0.05 e or more.", "A Bader charge is not an oxidation state: in a salt it's usually smaller, and in an alloy it also counts how the atoms share the space.", "Our own script averages the atoms' charges, and gives any maximum of the density on a bond between two like atoms of a non-metal or metalloid to those atoms.", "The values leave out spin–orbit coupling.", "The remaining notes are on the crystal's structure and ground state.", "r²SCAN can choose the wrong magnetic order, or give one to a crystal that really has none."], "caution": "The crystal's structure or ground state is in some doubt; see the notes after the results.", "values": {"mean_charges_e": {"Ba": 1.56, "Pd": 1.25, "Ta": 2.92, "O": -1.3}, "charges_of_unlike_sites_e": {"O1": -1.25, "O2": -1.4, "O3": -1.27}, "mean_basin_volumes_Å3": {"Ba": 23.5, "Pd": 12.1, "Ta": 8.8, "O": 13.8}}, "structure": {"cell": {"a": 5.856, "b": 13.178, "c": 5.847}, "sites": [["Ba", "4i", 0, 0.3546, 0], ["Ba", "4j", 0, 0.1434, 0.5], ["Pd", "2a", 0, 0, 0], ["Ta", "2c", 0.5, 0, 0.5], ["O", "4i", 0, 0.1561, 0], ["O", "4j", 0, 0.3468, 0.5], ["O", "8o", 0.2615, 0, 0.2614]], "relaxed_in": "r²SCAN", "starting_structure": "a calculated one, made by putting other elements into a structure from the Materials Project or the Crystallography Open Database and relaxing it with the learned potential PET-OMat"}, "ground_state": {"method": "r²SCAN", "program": "our DFT code", "energy_above_hull_meV_per_atom": 11, "magnetic_order": "antiferromagnetic"}, "notes_on_the_results": {"notes": ["The remaining notes are on the crystal's structure and ground state.", "Without a U, the gap in r²SCAN of a compound with moments on an open d shell can be several times too narrow."]}, "run_times": {"this_property": ["Our DFT code, r²SCAN single point with Bader charges (28 atoms, 96 k-points, spin-polarised): 83 s on 16 vCPUs (AMD EPYC)."]}}